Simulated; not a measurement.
{"formula": "Cu3VS4", "space_group": "P-43m", "property": "elastic stiffness", "method": {"name": "r²SCAN, from the stresses under strains of about 1% with the atoms relaxed, at 0 K", "program": "dft", "known_error": "In our tests of r²SCAN on semiconductors and insulators without moments, the bulk modulus was typically 6% from the measured one (167 crystals), and the shear modulus 4%, mostly too high (57)."}, "notes": ["The constants are the independent ones, in Voigt's notation.", "The first three moduli are a polycrystal's, as Hill's means of Reuss's and Voigt's bounds, and they give the sound speeds and the Debye temperature. The hydrostatic bulk modulus is a single crystal's, in the limit of zero pressure. The minimum conductivity is Cahill's estimate of what vibrations alone would carry in the same solid fully disordered, at high temperature, and isn't the crystal's.", "An elastically stable crystal can still have unstable vibrations.", "The remaining notes are on the crystal's structure and ground state.", "r²SCAN puts Cu's and Ag's filled d levels too high, so such a compound's gap is typically 0.6 to 1.1 eV too narrow, and can close."], "structure": {"cell": {"a": 5.377}, "sites": [["Cu", "3c", 0, 0.5, 0.5], ["V", "1b", 0.5, 0.5, 0.5], ["S", "4e", 0.2634, 0.2634, 0.2634]], "relaxed_in": "r²SCAN", "starting_structure": "a measured one from the Crystallography Open Database"}, "values": {"bulk_modulus_GPa": 46.7, "shear_modulus_GPa": 27.9, "young_modulus_GPa": 69.9, "poisson_ratio": 0.25, "elastically_stable": true, "elastic_constants_GPa": {"C11": 101, "C12": 19.8, "C44": 21.7}, "density_g_per_cm3": 3.95, "hydrostatic_bulk_modulus_GPa": 46.7, "bulk_modulus_bounds_GPa": [46.7, 46.7], "shear_modulus_bounds_GPa": [26.7, 29.2], "universal_anisotropy_index": 0.47, "bulk_over_shear_modulus": 1.67, "young_moduli_along_x_y_z_GPa": [94.1, 94.1, 94.1], "linear_compressibilities_along_x_y_z_per_TPa": [7.13, 7.13, 7.13], "longitudinal_sound_speed_km_per_s": 4.61, "transverse_sound_speed_km_per_s": 2.66, "mean_sound_speed_km_per_s": 2.95, "debye_temperature_K": 327, "minimum_lattice_thermal_conductivity_W_per_m_K": 0.76}, "measured": ["Measured: density 3.86 g/cm³ (sulvanite).", "Measured: density 4 g/cm³ (sulvanite, specific gravity, natural mineral).", "Measured: density 4 g/cm³ (sulvanite, specific gravity)."], "ground_state": {"method": "r²SCAN", "program": "dft", "energy_above_hull_meV_per_atom": 0, "magnetic_order": "none"}, "run_times": {"this_property": ["r²SCAN relaxation in a fixed cell for the elastic constants, 3 runs (8 atoms, 128 k-points): from 13 s (1 step) to 40 s (6 steps) on 4 vCPUs (AMD EPYC), summing to 88 s."]}}